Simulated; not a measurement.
{"formula": "Tl3Fe2Cl9", "space_group": "P-3m1", "property": "magnetic ordering temperature, exchange couplings and magnons", "method": {"name": "r²SCAN+U+rVV10 (U = 2.5 eV on Fe) fit to collinear orders' energies, with a classical Monte Carlo", "program": "The DFT code and UppASD 6.0.2", "known_error": "On oxides and fluorides with a U it was mostly too low, and came within a quarter of the measured ordering temperature for 7 of 9 in our first test but only 1 of 11 in a second, where it gave 0.1 to 2 times the measured one, and it was far too high for a ferromagnetic iodide."}, "notes": ["The couplings are from the energies of collinear orders, with the relaxed crystal held. 12 runs were made, in cells of up to 28 atoms. The k-meshes have 18 to 36 points.", "The magnons are from linear spin-wave theory without anisotropy.", "The Curie–Weiss temperature is much rougher than an ordering temperature, and can have the wrong sign where couplings compete.", "A coupling's neighbours are the number of such pairs that an atom of its first site has, on average.", "With the same couplings, quantum spins S would have mean-field and Curie–Weiss temperatures (S + 1)/S times as large as these classical ones.", "With a U the couplings and magnons may still be too strong. Classical spins order too low, which can hide that in the temperature.", "The values leave out spin–orbit coupling.", "The remaining notes are on the crystal's structure and ground state.", "In our tests on five chlorides and bromides, the gap in r²SCAN with a U was up to 1.5 eV too narrow.", "r²SCAN+U+rVV10 can choose the wrong magnetic order, or give one to a crystal that really has none."], "caution": "The crystal's structure or ground state is in some doubt; see the notes after the results.", "structure": {"cell": {"a": 6.851, "c": 8.466}, "sites": [["Tl", "1a", 0, 0, 0], ["Tl", "2d", "1/3", "2/3", 0.3464], ["Fe", "2d", "1/3", "2/3", 0.8159], ["Cl", "3e", 0.5, 0, 0], ["Cl", "6i", 0.1693, 0.8307, 0.6752]], "relaxed_in": "r²SCAN+U+rVV10 (U = 2.5 eV on Fe)", "starting_structure": "a calculated one from the Alexandria database"}, "values": {"neel_temperature_K": 139, "mean_field_temperature_K": 288, "curie_weiss_temperature_K": -371, "model_keeps_the_order": true, "magnon_bandwidth_meV": 28, "fastest_magnon_speed_km_per_s": 11, "slowest_magnon_speed_km_per_s": 9.0, "mean_spins_with_what_they_induce_μB": {"Fe": 5.0}, "chief_couplings": [{"pair": "Fe–Fe", "distance_Å": 5.04, "neighbours": 3, "spins": "opposed", "J_meV": -27.1}, {"pair": "Fe–Fe", "distance_Å": 6.65, "neighbours": 3, "spins": "opposed", "J_meV": -1.3}, {"pair": "Fe–Fe", "distance_Å": 6.85, "neighbours": 6, "spins": "parallel", "J_meV": -1.8}]}, "ground_state": {"method": "r²SCAN+U+rVV10", "program": "dft", "energy_above_hull_meV_per_atom": 0, "magnetic_order": "antiferromagnetic"}, "notes_on_the_results": {"notes": ["They are fitted to E = −Σ J e·e over pairs of unit vectors, so a positive J favours parallel spins. There are 5 couplings, out to 8.5 Å, which take in those of longer bonds. Of the couplings, 2 are too small to tell from none, and taken as none. The fit misses the energies by 0.15 meV per spin, where those energies span 85 meV per spin.", "All of one atom's couplings add up to: Fe +74.5 meV. In such a sum each counts as positive where it favours this order. In the model, parallel spins lie 85 meV per spin above this order, with the structure held.", "In the model this order is stable against every small turn, so no spiral, canting or other order lies lower.", "The remaining notes are on the crystal's structure and ground state.", "The crystal's strongest bonds, judged by their lengths, formed layers before its relaxation, and now form a three-dimensional network."]}, "run_times": {"this_property": ["r²SCAN+U+rVV10 single point, 2 runs (14 atoms, 36 k-points, spin-polarised): 21 to 43 s each on 4 vCPUs (Intel Xeon).", "r²SCAN+U+rVV10 single point, 10 runs (28 atoms, spin-polarised): from 10 s (18 k-points) to 21 s (24 k-points) on 16 vCPUs, summing to 2.5 min.", "UppASD, classical Heisenberg Monte Carlo temperature scan with the model's ground state and spin waves (2 spins and 12 couplings per cell, supercells of some thousands of spins): 31 s on 16 vCPUs (AMD EPYC).", "Together these used 53 vCPU-minutes."]}}